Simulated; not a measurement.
{"formula": "Hf2FeAg", "space_group": "P4/mmm", "property": "electric field gradients and quadrupole couplings", "method": {"name": "r²SCAN", "program": "dft", "known_error": "In our tests on 74 crystals, none a known magnet or with a U, 83 quadrupole couplings lay typically 10% from the measured ones, but small ones can be far off, and in four salts with nearly degenerate d orbitals Fe's Mössbauer splittings were mostly 1.6 to 3 times too large."}, "notes": ["The gradients are for atoms at rest. Vzz is the tensor's principal value of largest size. A coupling is the size of eQVzz/h, for the isotope's tabulated quadrupole moment Q (Stone, IAEA, INDC(NDS)-0833, 2021).", "Spin–orbit coupling is left out, which can move the gradients at and beside Hf. In our tests it moved some heavy elements' by next to nothing, and Bi's in Bi₂Se₃ by over half.", "The gradients are those of the magnetic state, whose order, uneven filling of the orbitals or slight distortion can give a site a gradient or an asymmetry that the structure's symmetry forbids. Where it makes a site's atoms differ, the largest is given. An NQR line leaves out the hyperfine field of that order, which would split it.", "The remaining notes are on the crystal's structure and ground state.", "r²SCAN puts the magnetic metals Cr, Fe and Co too low in energy beside many of their compounds, so one that has been made can seem unstable, most of all where that element is among its competing phases.", "r²SCAN can give a metal moments that are too large, or that the real one lacks, and can choose the wrong order."], "caution": "Some of these results are doubtful; see the notes after them.", "structure": {"cell": {"a": 3.193, "c": 6.977}, "sites": [["Hf", "2g", 0, 0, 0.2196], ["Fe", "1c", 0.5, 0.5, 0], ["Ag", "1d", 0.5, 0.5, 0.5]], "relaxed_in": "r²SCAN", "starting_structure": "a calculated one from the Alexandria database"}, "values": {"sites": {"Hf": {"Vzz_1e21_V_per_m2": 3.15, "asymmetry": 0.0, "Vzz_axis": "along c", "isotope": "177Hf", "quadrupole_coupling_size_MHz": 256, "highest_NQR_line_MHz": 55.0}, "Fe": {"Vzz_1e21_V_per_m2": 1.28, "asymmetry": 0.0}, "Ag": {"Vzz_1e21_V_per_m2": -4.46, "asymmetry": 0.0}}}, "ground_state": {"method": "r²SCAN", "program": "dft", "energy_above_hull_meV_per_atom": 100, "magnetic_order": "antiferromagnetic"}, "notes_on_the_results": {"notes": ["At Fe and Ag, a coarser mesh of k-points may change the gradient by up to a quarter, or by 0.04 × 10²¹ V/m² where it is small."]}, "run_times": {"this_property": ["r²SCAN single point with electric field gradients, 2 runs (8 atoms, spin-polarised): 21 s (1,350 k-points) and 81 s (2,592 k-points) on 16 vCPUs."]}}